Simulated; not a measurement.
{"formula": "SrH2", "space_group": "Pnma", "property": "dielectric response", "method": {"name": "r²SCAN perturbation theory, at 0 K", "program": "dft", "known_error": "In our tests against measurements, in r²SCAN, electronic permittivities of main-group and closed-shell compounds were typically 4% too high (65 crystals), and static ones under 20 were 4% off (85, mostly measured at room temperature)."}, "notes": ["The indices and the reflectance, at normal incidence, hold well below the gap and above the vibrations, and the polarisability is by Clausius and Mossotti's relation. A single permittivity is a mean over directions, and the single index and the reflectance follow from the mean electronic permittivity. The principal indices are listed lowest first, and the birefringence is their spread.", "Tensors have x along a and y in the plane of a and b, and a Born tensor is that of the atom at its site's listed position, with a row for each direction of the field. An element's sites are numbered in the structure's order.", "The listed frequencies are harmonic, at Γ and transverse, with each degenerate set given once. Stability away from Γ wasn't calculated.", "The remaining notes are on the crystal's structure and ground state.", "The gap in r²SCAN is typically 20 to 30% too narrow, by our tests."], "structure": {"cell": {"a": 6.347, "b": 3.842, "c": 7.301}, "sites": [["Sr", "4c", 0.2393, 0.25, 0.1119], ["H", "4c", 0.3551, 0.25, 0.4281], ["H", "4c", 0.473, 0.25, 0.8224]], "relaxed_in": "r²SCAN", "starting_structure": "a measured one, of the deuterated compound, from the Crystallography Open Database"}, "values": {"static_permittivity": 9.98, "electronic_permittivity": 3.78, "ionic_permittivity": 6.2, "refractive_index": 1.94, "principal_refractive_indices": [1.926, 1.941, 1.965], "birefringence": 0.038, "reflectance_below_the_gap": 0.103, "electronic_polarisability_Å3_per_formula_unit": 5.11, "static_permittivity_tensor": [[10.1, 0, 0], [0, 9.66, 0], [0, 0, 10.2]], "electronic_permittivity_tensor": [[3.77, 0, 0], [0, 3.71, 0], [0, 0, 3.86]], "born_charges_e": [{"site": "Sr", "mean": 2.0, "tensor": [[1.99, 0, 0], [0, 1.97, 0], [0.09, 0, 2.05]]}, {"site": "H1", "mean": -0.98, "tensor": [[-0.98, 0, 0.02], [0, -0.92, 0], [0.04, 0, -1.03]]}, {"site": "H2", "mean": -1.03, "tensor": [[-1.01, 0, -0.02], [0, -1.05, 0], [-0.05, 0, -1.02]]}], "infrared_active_frequencies_cm-1": [120, 152, 549, 556, 571, 649, 711, 823, 930, 952, 990, 1081], "permittivity_that_each_adds": [0.01, 0.1, 1.75, 1.15, 1.83, 0.77, 0.18, 0.09, 0.16, 0.01, 0.16, 0.0], "other_optical_frequencies_cm-1": [78, 91, 97, 112, 126, 148, 172, 594, 623, 627, 663, 689, 690, 823, 888, 888, 908, 945, 955, 960, 1036], "highest_polar_longitudinal_frequency_cm-1": 1118}, "ground_state": {"method": "r²SCAN", "program": "dft", "energy_above_hull_meV_per_atom": 0, "magnetic_order": "none"}, "notes_on_the_results": {"notes": ["Of the 6.20 that the ions add to the mean permittivity, 1.83 comes from the vibration at 571 cm⁻¹ (kinetic energy 98% H), 1.75 from that at 549 cm⁻¹ (98% H) and 1.15 from that at 556 cm⁻¹ (98% H). The polar vibrations' mean frequency, weighted by what each adds and taken over inverse squares, is 529 cm⁻¹.", "The lowest optical vibration's kinetic energy is 99% Sr, and the highest one's 100% H.", "The structure's symmetry forbids piezoelectricity."]}, "run_times": {"this_property": ["r²SCAN DFPT Γ-point phonons, permittivity and Born charges with their ground state (12 atoms, 54 k-points, further k-points of its own for the field's response): 13 s on 16 vCPUs (AMD EPYC)."]}}